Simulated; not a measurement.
{"formula": "Ca2ZrVO6", "space_group": "P2_1/c", "property": "band gap", "method": {"name": "HSE06, without phonons or spin–orbit coupling", "program": "dft", "known_error": "In our tests on seven magnetic oxides of Ti or V, HSE06's gap was 0.9 to 2.2 eV wider than the measured one."}, "notes": ["The least direct gap is taken within one spin.", "HSE06 can hold up moments and open a false gap in a compound that is really a metal, as many with one d electron or a mixed valence are.", "Coordinates of k are in the reciprocal axes of the conventional cell.", "The remaining notes are on the crystal's structure and ground state.", "r²SCAN+U can choose the wrong magnetic order, or give one to a crystal that really has none.", "A U can give moments to a compound with one d electron that really has none, as it does the metal SrVO₃, and VO₂, whose ions really pair."], "structure": {"cell": {"a": 5.444, "b": 5.554, "c": 9.528, "beta": 124.72}, "sites": [["Ca", "4e", 0.2596, 0.0469, 0.7493], ["Zr", "2a", 0, 0, 0], ["V", "2d", 0.5, 0, 0.5], ["O", "4e", 0.1685, 0.0284, 0.2569], ["O", "4e", 0.2578, 0.6984, 0.0478], ["O", "4e", 0.3579, 0.2194, 0.0457]], "relaxed_in": "r²SCAN+U (U = 1 eV on V)", "starting_structure": "a calculated one from the Alexandria database"}, "values": {"band_gap_eV": 2.48, "gap_type": "indirect", "valence_top_at": "zone-boundary point k = (0.5, 0, 0)", "conduction_bottom_at": "Γ", "least_direct_gap_eV": 2.57, "least_direct_gap_at": "zone-boundary point k = (0, 0, 0.5)", "sizes_of_the_largest_moments_within_atomic_spheres_μB": {"V": 0.79}}, "ground_state": {"method": "r²SCAN+U", "program": "dft", "energy_above_hull_meV_per_atom": 26, "band_gap_eV": 0.88, "magnetic_order": "ferromagnetic"}, "notes_on_the_results": {"notes": ["Both edges belong to the majority spin."]}, "run_times": {"this_property": ["HSE06 single point with band energies (20 atoms, 36 k-points, bands at 9 k-points, spin-polarised): 97 s on 16 vCPUs (AMD EPYC)."]}}